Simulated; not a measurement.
{"formula": "SrRhZn2", "space_group": "R-3m", "property": "Bader charges", "method": {"name": "r²SCAN, with Bader's analysis of the density", "program": "our DFT code", "known_error": "In our tests on over 100 crystals, our DFT code's and VASP's mean charges of an element differed by 0.01 e in the median, and by about 0.3 e at most, in perchlorates, where our DFT code's match a calculation with all the electrons."}, "notes": ["A Bader charge is not an oxidation state: in a salt it's usually smaller, and in an alloy it also counts how the atoms share the space.", "Our own script averages the atoms' charges, and gives any maximum of the density on a bond between two like atoms of a non-metal or metalloid to those atoms.", "Electrons between the atoms, as in an electride, count as an atom's unless the density has a maximum there."], "caution": "The crystal's structure or ground state is in some doubt; see the notes after the results.", "structure": {"cell": {"a": 4.3, "c": 16.251}, "sites": [["Sr", "3a", 0, 0, 0], ["Rh", "3b", 0, 0, 0.5], ["Zn", "6c", 0, 0, 0.1962]], "relaxed_in": "r²SCAN", "starting_structure": "a calculated one from the Alexandria database"}, "values": {"mean_charges_e": {"Sr": 1.39, "Rh": -1.15, "Zn": -0.12}, "mean_basin_volumes_Å3": {"Sr": 21.1, "Rh": 27.7, "Zn": 18.9}}, "ground_state": {"method": "r²SCAN", "program": "our DFT code", "energy_above_hull_meV_per_atom": 17, "magnetic_order": "none"}, "notes_on_the_results": {"notes": ["The remaining notes are on the crystal's structure and ground state.", "The crystal lies 17 meV per atom above another structure of this formula, one from Alexandria in space group Pnma."]}, "run_times": {"this_property": ["Our DFT code, r²SCAN single point with Bader charges (4 atoms, 2,560 k-points): 36 s on 4 vCPUs (Intel Xeon)."]}}